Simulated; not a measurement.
{"formula": "Bi(HSeO3)(SeO3)", "space_group": "Cc", "property": "shifts of the vibrations at Γ with pressure", "method": {"name": "harmonic modes at Γ, from force constants by displacements in r²SCAN+rVV10, in cells with 2% less and more volume, with the shape and atoms relaxed", "program": "The DFT code, with our own scripts for the modes and their slopes", "known_error": "In our tests on 14 insulators without moments, half of 62 measured slopes, all under 10 cm⁻¹ per GPa, were met within 0.4, and nine in ten within 1.1."}, "notes": ["A Grüneisen parameter is −d ln ν/d ln V, and a slope is that times the frequency over the bulk modulus, both at zero pressure and 0 K.", "Under 50 cm⁻¹ neither a Grüneisen parameter nor a slope counts as a value, since a small error in the forces can change them much.", "In our tests, two codes' Grüneisen parameters differed by up to 0.15 for lines above 170 cm⁻¹, and mostly by up to 0.4 for those from 90 to 150, and none under 90 was compared. For a line near 90 cm⁻¹ that pressure softens fast, they were −5.9 and −4.4.", "Polar modes are taken at their transverse frequencies.", "The cell's angles change too, so the axes' changes needn't add up to the volume's.", "The vibrations are calculated without spin–orbit coupling, which can shift them with such heavy atoms.", "The remaining notes are on the crystal's structure and ground state.", "Without spin–orbit coupling, a wide gap in r²SCAN+rVV10 of an oxide of Bi is typically within about 10% of the measured edge of absorption.", "With spin–orbit coupling a gap in r²SCAN+rVV10 is usually too narrow, so it needn't be nearer the real one than the gap without."], "caution": "Some of these results are doubtful; see the notes after them.", "structure": {"cell": {"a": 5.585, "b": 6.73, "c": 15.044, "beta": 90.17}, "sites": [["Bi", "4a", 0, 0.2058, 0], ["H", "4a", -0.0855, -0.1336, 0.7089], ["Se", "4a", 0.4789, 0.1176, 0.1334], ["Se", "4a", 0.4879, 0.2472, 0.8471], ["O", "4a", 0.2166, 0.153, 0.4047], ["O", "4a", 0.2423, 0.2562, 0.6289], ["O", "4a", 0.2517, 0.3504, 0.9012], ["O", "4a", 0.2737, 0.2976, 0.1124], ["O", "4a", 0.4689, 0.0258, 0.0249], ["O", "4a", 0.5017, 0.4244, 0.7607]], "relaxed_in": "r²SCAN+rVV10", "starting_structure": "a calculated one from the Materials Project"}, "values": {"highest_mode_slope_cm-1_per_GPa": -22.6, "highest_mode_gruneisen_parameter": -0.17, "least_gruneisen_parameter_of_modes_from_50_cm-1": -0.17, "modes": [{"frequency_cm-1": 22, "symmetry": "A′", "allowed_in": "Raman and infrared", "gruneisen_parameter": null, "slope_cm-1_per_GPa": null, "kinetic_energy_and_motion": "Bi 55%, Se 27%, O 18%"}, {"frequency_cm-1": 28, "symmetry": "A″", "allowed_in": "Raman and infrared", "gruneisen_parameter": null, "slope_cm-1_per_GPa": null, "kinetic_energy_and_motion": "Bi 54%, Se 27%, O 18%"}, {"frequency_cm-1": 44, "symmetry": "A″", "allowed_in": "Raman and infrared", "gruneisen_parameter": null, "slope_cm-1_per_GPa": null, "kinetic_energy_and_motion": "Bi 43%, Se 35%, O 22%"}, {"frequency_cm-1": 59, "symmetry": "A′", "allowed_in": "Raman and infrared", "gruneisen_parameter": 1.5, "slope_cm-1_per_GPa": 3.6, "kinetic_energy_and_motion": "Se 50%, O 45%"}, {"frequency_cm-1": 79, "symmetry": "A′", "allowed_in": "Raman and infrared", "gruneisen_parameter": 0.8, "slope_cm-1_per_GPa": 2.7, "kinetic_energy_and_motion": "O 60%, Se 28%"}, {"frequency_cm-1": 83, "symmetry": "A″", "allowed_in": "Raman and infrared", "gruneisen_parameter": 1.8, "slope_cm-1_per_GPa": 6.2, "kinetic_energy_and_motion": "Se 47%, O 41%"}, {"frequency_cm-1": 91, "symmetry": "A″", "allowed_in": "Raman and infrared", "gruneisen_parameter": 0.2, "slope_cm-1_per_GPa": 0.8, "kinetic_energy_and_motion": "O 59%, Bi 30%"}, {"frequency_cm-1": 93, "symmetry": "A′", "allowed_in": "Raman and infrared", "gruneisen_parameter": 0.3, "slope_cm-1_per_GPa": 1.2, "kinetic_energy_and_motion": "O 48%, Bi 35%, Se 17%"}, {"frequency_cm-1": 97, "symmetry": "A″", "allowed_in": "Raman and infrared", "gruneisen_parameter": 1.3, "slope_cm-1_per_GPa": 5.2, "kinetic_energy_and_motion": "O 35%, Se 34%, Bi 31%"}, {"frequency_cm-1": 110, "symmetry": "A″", "allowed_in": "Raman and infrared", "gruneisen_parameter": 0.8, "slope_cm-1_per_GPa": 3.5, "kinetic_energy_and_motion": "Se 46%, O 44%"}, {"frequency_cm-1": 118, "symmetry": "A′", "allowed_in": "Raman and infrared", "gruneisen_parameter": 0.8, "slope_cm-1_per_GPa": 4.0, "kinetic_energy_and_motion": "Se 51%, O 28%, Bi 21%"}, {"frequency_cm-1": 119, "symmetry": "A″", "allowed_in": "Raman and infrared", "gruneisen_parameter": 0.6, "slope_cm-1_per_GPa": 3.0, "kinetic_energy_and_motion": "Se 55%, O 35%"}, {"frequency_cm-1": 122, "symmetry": "A′", "allowed_in": "Raman and infrared", "gruneisen_parameter": 0.9, "slope_cm-1_per_GPa": 4.7, "kinetic_energy_and_motion": "Se 40%, O 36%, Bi 24%"}, {"frequency_cm-1": 123, "symmetry": "A″", "allowed_in": "Raman and infrared", "gruneisen_parameter": 0.9, "slope_cm-1_per_GPa": 4.5, "kinetic_energy_and_motion": "Se 48%, O 45%"}, {"frequency_cm-1": 138, "symmetry": "A′", "allowed_in": "Raman and infrared", "gruneisen_parameter": 1.1, "slope_cm-1_per_GPa": 6.3, "kinetic_energy_and_motion": "O 53%, Se 39%"}, {"frequency_cm-1": 148, "symmetry": "A′", "allowed_in": "Raman and infrared", "gruneisen_parameter": 1.0, "slope_cm-1_per_GPa": 6.1, "kinetic_energy_and_motion": "O 66%, Se 27%"}, {"frequency_cm-1": 163, "symmetry": "A″", "allowed_in": "Raman and infrared", "gruneisen_parameter": 0.9, "slope_cm-1_per_GPa": 6.0, "kinetic_energy_and_motion": "O 73%, Se 19%; turns SeO₃ groups"}, {"frequency_cm-1": 172, "symmetry": "A′", "allowed_in": "Raman and infrared", "gruneisen_parameter": 0.21, "slope_cm-1_per_GPa": 1.5, "kinetic_energy_and_motion": "Se 54%, Bi 27%, O 19%; shifts SeO₃ groups"}, {"frequency_cm-1": 175, "symmetry": "A″", "allowed_in": "Raman and infrared", "gruneisen_parameter": 0.69, "slope_cm-1_per_GPa": 5.0, "kinetic_energy_and_motion": "O 49%, Se 37%"}, {"frequency_cm-1": 186, "symmetry": "A″", "allowed_in": "Raman and infrared", "gruneisen_parameter": 1.15, "slope_cm-1_per_GPa": 8.8, "kinetic_energy_and_motion": "O 66%, Se 18%, Bi 15%"}, {"frequency_cm-1": 191, "symmetry": "A′", "allowed_in": "Raman and infrared", "gruneisen_parameter": 1.24, "slope_cm-1_per_GPa": 9.8, "kinetic_energy_and_motion": "O 85%"}, {"frequency_cm-1": 212, "symmetry": "A″", "allowed_in": "Raman and infrared", "gruneisen_parameter": 0.28, "slope_cm-1_per_GPa": 2.4, "kinetic_energy_and_motion": "O 68%"}, {"frequency_cm-1": 214, "symmetry": "A′", "allowed_in": "Raman and infrared", "gruneisen_parameter": 0.57, "slope_cm-1_per_GPa": 5.0, "kinetic_energy_and_motion": "O 79%"}, {"frequency_cm-1": 256, "symmetry": "A′", "allowed_in": "Raman and infrared", "gruneisen_parameter": 0.8, "slope_cm-1_per_GPa": 8.4, "kinetic_energy_and_motion": "O 90%; turns SeO₃ groups"}, {"frequency_cm-1": 258, "symmetry": "A″", "allowed_in": "Raman and infrared", "gruneisen_parameter": 0.79, "slope_cm-1_per_GPa": 8.4, "kinetic_energy_and_motion": "O 90%; turns SeO₃ groups"}, {"frequency_cm-1": 320, "symmetry": "A′", "allowed_in": "Raman and infrared", "gruneisen_parameter": 0.23, "slope_cm-1_per_GPa": 3.0, "kinetic_energy_and_motion": "O 89%"}, {"frequency_cm-1": 333, "symmetry": "A″", "allowed_in": "Raman and infrared", "gruneisen_parameter": 0.39, "slope_cm-1_per_GPa": 5.3, "kinetic_energy_and_motion": "O 90%"}, {"frequency_cm-1": 341, "symmetry": "A′", "allowed_in": "Raman and infrared", "gruneisen_parameter": 0.23, "slope_cm-1_per_GPa": 3.2, "kinetic_energy_and_motion": "O 92%; bends HSeO₃ groups"}, {"frequency_cm-1": 351, "symmetry": "A″", "allowed_in": "Raman and infrared", "gruneisen_parameter": 0.27, "slope_cm-1_per_GPa": 3.8, "kinetic_energy_and_motion": "O 91%; bends HSeO₃ groups"}, {"frequency_cm-1": 351, "symmetry": "A′", "allowed_in": "Raman and infrared", "gruneisen_parameter": 0.32, "slope_cm-1_per_GPa": 4.7, "kinetic_energy_and_motion": "O 86%; bends SeO₃ groups"}, {"frequency_cm-1": 370, "symmetry": "A″", "allowed_in": "Raman and infrared", "gruneisen_parameter": 0.39, "slope_cm-1_per_GPa": 6.0, "kinetic_energy_and_motion": "O 89%"}, {"frequency_cm-1": 381, "symmetry": "A′", "allowed_in": "Raman and infrared", "gruneisen_parameter": 0.27, "slope_cm-1_per_GPa": 4.1, "kinetic_energy_and_motion": "O 86%"}, {"frequency_cm-1": 386, "symmetry": "A″", "allowed_in": "Raman and infrared", "gruneisen_parameter": 0.27, "slope_cm-1_per_GPa": 4.3, "kinetic_energy_and_motion": "O 88%; bends HSeO₃ groups"}, {"frequency_cm-1": 396, "symmetry": "A″", "allowed_in": "Raman and infrared", "gruneisen_parameter": 0.05, "slope_cm-1_per_GPa": 0.8, "kinetic_energy_and_motion": "O 87%; bends SeO₃ groups"}, {"frequency_cm-1": 400, "symmetry": "A′", "allowed_in": "Raman and infrared", "gruneisen_parameter": 0.11, "slope_cm-1_per_GPa": 1.8, "kinetic_energy_and_motion": "O 88%"}, {"frequency_cm-1": 444, "symmetry": "A′", "allowed_in": "Raman and infrared", "gruneisen_parameter": 0.01, "slope_cm-1_per_GPa": 0.2, "kinetic_energy_and_motion": "O 75%, Se 23%; bends HSeO₃ groups"}, {"frequency_cm-1": 444, "symmetry": "A″", "allowed_in": "Raman and infrared", "gruneisen_parameter": 0.0, "slope_cm-1_per_GPa": 0.1, "kinetic_energy_and_motion": "O 75%, Se 22%; bends HSeO₃ groups"}, {"frequency_cm-1": 506, "symmetry": "A′", "allowed_in": "Raman and infrared", "gruneisen_parameter": 0.07, "slope_cm-1_per_GPa": 1.5, "kinetic_energy_and_motion": "O 84%; bends SeO₃ groups"}, {"frequency_cm-1": 519, "symmetry": "A″", "allowed_in": "Raman and infrared", "gruneisen_parameter": 0.06, "slope_cm-1_per_GPa": 1.3, "kinetic_energy_and_motion": "O 86%; bends SeO₃ groups"}, {"frequency_cm-1": 642, "symmetry": "A′", "allowed_in": "Raman and infrared", "gruneisen_parameter": 0.06, "slope_cm-1_per_GPa": 1.5, "kinetic_energy_and_motion": "O 85%; stretches Se–O antisymmetrically"}, {"frequency_cm-1": 671, "symmetry": "A″", "allowed_in": "Raman and infrared", "gruneisen_parameter": 0.12, "slope_cm-1_per_GPa": 3.2, "kinetic_energy_and_motion": "O 85%; stretches Se–O antisymmetrically"}, {"frequency_cm-1": 679, "symmetry": "A′", "allowed_in": "Raman and infrared", "gruneisen_parameter": 0.1, "slope_cm-1_per_GPa": 2.9, "kinetic_energy_and_motion": "O 82%, Se 17%; stretches Se–O"}, {"frequency_cm-1": 686, "symmetry": "A″", "allowed_in": "Raman and infrared", "gruneisen_parameter": 0.08, "slope_cm-1_per_GPa": 2.4, "kinetic_energy_and_motion": "O 81%, Se 17%; stretches Se–O"}, {"frequency_cm-1": 698, "symmetry": "A′", "allowed_in": "Raman and infrared", "gruneisen_parameter": 0.15, "slope_cm-1_per_GPa": 4.3, "kinetic_energy_and_motion": "O 81%, Se 17%; stretches Se–O antisymmetrically"}, {"frequency_cm-1": 701, "symmetry": "A″", "allowed_in": "Raman and infrared", "gruneisen_parameter": 0.16, "slope_cm-1_per_GPa": 4.7, "kinetic_energy_and_motion": "O 83%, Se 17%; stretches Se–O antisymmetrically"}, {"frequency_cm-1": 713, "symmetry": "A″", "allowed_in": "Raman and infrared", "gruneisen_parameter": 0.11, "slope_cm-1_per_GPa": 3.4, "kinetic_energy_and_motion": "O 80%, Se 17%; stretches Se–O antisymmetrically"}, {"frequency_cm-1": 715, "symmetry": "A′", "allowed_in": "Raman and infrared", "gruneisen_parameter": 0.13, "slope_cm-1_per_GPa": 3.7, "kinetic_energy_and_motion": "O 83%, Se 16%; stretches Se–O antisymmetrically"}, {"frequency_cm-1": 781, "symmetry": "A′", "allowed_in": "Raman and infrared", "gruneisen_parameter": 0.3, "slope_cm-1_per_GPa": 9.6, "kinetic_energy_and_motion": "O 53%, H 42%"}, {"frequency_cm-1": 784, "symmetry": "A″", "allowed_in": "Raman and infrared", "gruneisen_parameter": 0.36, "slope_cm-1_per_GPa": 11.7, "kinetic_energy_and_motion": "H 54%, O 43%"}, {"frequency_cm-1": 811, "symmetry": "A′", "allowed_in": "Raman and infrared", "gruneisen_parameter": 0.34, "slope_cm-1_per_GPa": 11.2, "kinetic_energy_and_motion": "O 48%, H 47%"}, {"frequency_cm-1": 821, "symmetry": "A″", "allowed_in": "Raman and infrared", "gruneisen_parameter": 0.31, "slope_cm-1_per_GPa": 10.5, "kinetic_energy_and_motion": "O 54%, H 40%; stretches Se–O symmetrically"}, {"frequency_cm-1": 841, "symmetry": "A′", "allowed_in": "Raman and infrared", "gruneisen_parameter": 0.13, "slope_cm-1_per_GPa": 4.7, "kinetic_energy_and_motion": "O 85%; stretches Se–O symmetrically"}, {"frequency_cm-1": 855, "symmetry": "A″", "allowed_in": "Raman and infrared", "gruneisen_parameter": 0.11, "slope_cm-1_per_GPa": 3.9, "kinetic_energy_and_motion": "O 89%; stretches Se–O symmetrically"}, {"frequency_cm-1": 1254, "symmetry": "A′", "allowed_in": "Raman and infrared", "gruneisen_parameter": 0.14, "slope_cm-1_per_GPa": 7.1, "kinetic_energy_and_motion": "H 93%; bends HSeO₃ groups"}, {"frequency_cm-1": 1255, "symmetry": "A″", "allowed_in": "Raman and infrared", "gruneisen_parameter": 0.11, "slope_cm-1_per_GPa": 5.9, "kinetic_energy_and_motion": "H 93%; bends HSeO₃ groups"}, {"frequency_cm-1": 3129, "symmetry": "A′", "allowed_in": "Raman and infrared", "gruneisen_parameter": -0.17, "slope_cm-1_per_GPa": -21.8, "kinetic_energy_and_motion": "H 94%; stretches O–H"}, {"frequency_cm-1": 3178, "symmetry": "A″", "allowed_in": "Raman and infrared", "gruneisen_parameter": -0.17, "slope_cm-1_per_GPa": -22.6, "kinetic_energy_and_motion": "H 94%; stretches O–H"}], "bulk_modulus_GPa": 24, "percent_change_of_axes_for_1_percent_of_volume": {"a": 0.14, "b": 0.47, "c": 0.39}}, "ground_state": {"method": "r²SCAN+rVV10", "program": "dft", "energy_above_hull_meV_per_atom": 7, "magnetic_order": "none"}, "notes_on_the_results": {"notes": ["In its harmonic spectrum, by frozen waves, a mode at Γ or on the zone's boundary is too soft, beside the calculation's noise, to be sure of its frequency or that it's real."]}, "run_times": {"this_property": ["r²SCAN+rVV10 relaxation in a fixed cell, 7 runs (20 atoms, 144 k-points): from 23 s (1 step) to 82 s (8 steps) on 16 vCPUs (AMD EPYC), summing to 5.8 min.", "r²SCAN+rVV10 finite-difference Γ-point phonons with their ground state, 3 runs (20 atoms, 32 k-points): 2.2 to 2.6 min each on 16 vCPUs (AMD EPYC), summing to 7.1 min.", "Together these used 3.5 vCPU-hours."]}}